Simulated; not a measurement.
{"formula": "GaN", "space_group": "P6_3mc", "property": "the optical frequencies, with the atoms that move in each", "method": {"name": "lattice dynamics at Γ, starting from the crystal as relaxed in rev-vdW-DF2", "program": "VASP 6.6.1", "run_in": "rev-vdW-DF2", "as_run": ["VASP calculated the vibrations at Γ from displacements in rev-vdW-DF2, for the relaxed crystal."], "in_general": "The harmonic frequencies at the zone centre of the primitive cell are calculated in the ground state's own method and magnetic order, for a metal or an insulator. They leave out the longitudinal shift, anharmonicity and the rest of the zone, so they can't show that a crystal is stable. Against 15 or more crystals' measurements, r²SCAN's and HSE06's highest frequency was typically 2 or 3% off, more if soft. Our DFT code gives the force constants, or VASP the forces on displaced atoms, from which our own scripts take them. The scripts impose the crystal's symmetry and the acoustic sum rule, and find the modes."}, "notes": ["VASP calculated the vibrations at Γ from displacements in rev-vdW-DF2, for the relaxed crystal."], "values": {"lowest_optical_vibration_at_Γ_in_cm⁻¹": 135, "highest_vibration_at_Γ_without_the_longitudinal_shift_in_cm⁻¹": 665}, "structure": {"cell": {"a": 3.205, "c": 5.227}, "sites": [["Ga", "2b", "1/3", "2/3", 0], ["N", "2b", "1/3", "2/3", 0.3764]], "relaxed_in": "rev-vdW-DF2", "starting_structure": "a calculated one from the Materials Project"}, "notes_on_the_results": {"notes": ["Optical vibrations at Γ in cm⁻¹, each with the element that has the largest share of its kinetic energy: 135 (×2, 88% Ga), 325 (100% Ga), 513 (83% N), 534 (×2, 83% N), 542 (×2, 88% N), 665 (100% N). In a polar crystal these are the transverse frequencies.", "Each element's frequency in cm⁻¹, if one of its atoms moved in every primitive cell, all in step, with the other atoms held, as a root mean square over sites and directions: Ga 240 and N 526. That leaves out the forces between an atom and its own copies, the nearest 3.2 Å away, so an atom that moved alone could be far faster. The root mean square of all the frequencies at Γ, with the three acoustic ones as zero, is 409 cm⁻¹."]}, "run_times": {"this_calculation": ["VASP, rev-vdW-DF2 forces in one displaced cell for Γ phonons, 4 runs (4 atoms, 405 k-points): 41 to 47 s each on 16 vCPUs (AMD EPYC), summing to 3.0 min."]}}